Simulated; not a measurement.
{"formula": "KI", "space_group": "Fm-3m", "property": "sound speeds, the Debye temperature, and rough estimates of the thermal conductivity", "method": {"name": "Christoffel's equation for sound, starting from the crystal as relaxed in AM05", "program": "VASP 6.6.1", "run_in": "AM05", "by_quantity": ["Debye temperature, longitudinal speed of sound, transverse speed of sound: AM05, from the elastic constants"], "in_general": "The elastic constants, from strained cells in the ground state's own method, give the speeds and the Debye temperature. Cahill's model gives the conductivity of a glass, and Slack's formula a rough one for the crystal, with no scattering calculated and the anharmonicity guessed from Poisson's ratio. In our test on 51 measured crystals, with r²SCAN's elastic constants, Slack's was typically off by a factor of 2.6, either way. The ground state's own program gives the stresses. Our own scripts fit the elastic constants to them, and apply the published formulas."}, "structure": {"cell": {"a": 7.148}, "sites": [["K", "4a", 0, 0, 0], ["I", "4b", 0.5, 0.5, 0.5]], "relaxed_in": "AM05", "starting_structure": "a measured one from the Crystallography Open Database"}, "values": {"longitudinal_sound_speed_of_a_polycrystal_in_km/s": 2.39, "shear_sound_speed_of_a_polycrystal_in_km/s": 1.35, "Debye_mean_of_the_sound_speeds_in_km/s": 1.47, "highest_sound_speed_in_any_direction_in_km/s": 2.73, "lowest_sound_speed_in_any_direction_in_km/s": 1.12, "acoustic_impedance_of_a_polycrystal_in_MRayl": 7.2, "Debye_temperature_from_the_elastic_constants_in_K": 123, "least_lattice_thermal_conductivity_at_300_K_by_Cahill's_model_in_W/(m_K)": 0.22, "lattice_thermal_conductivity_at_300_K_by_Slack's_formula_in_W/(m_K)": 1.5}, "notes_on_the_results": {"notes": ["Sound, from the elastic constants by VASP's AM05: in a polycrystal 2.39 km/s lengthwise and 1.35 in shear, from a bulk modulus of 9.9 GPa, a shear modulus of 5.5 GPa and a density of 3.02 g/cm³. Its acoustic impedance is 7.2 MRayl.", "The three waves' speeds in km/s are 2.73, 1.12 and 1.12 along a. Over all directions they range from 1.12 to 2.73.", "Debye temperature: 123 K, from a mean speed of 1.47 km/s, which is over the single crystal's directions and weights the slowest waves most.", "Cahill's model gives 0.22 W/(m K) at 300 K for the conductivity that its lattice would have as a glass, which is roughly the least that it could have.", "Slack's formula gives 1.5 W/(m K) at 300 K, for 2 atoms in the primitive cell and a Grüneisen parameter of 1.58, which is only guessed from Poisson's ratio, 0.27. No scattering of phonons was calculated."]}, "run_times": {"this_calculation": ["The learned potential PET-OMat, finite-difference Hessian to precondition DFT's relaxation, 2 runs (2 atoms): 1 s each on 4 vCPUs (AMD EPYC).", "VASP, AM05 relaxation in a fixed cell for the elastic constants, 2 runs (2 atoms, 6×6×6 k-mesh, 1 step): 11 to 14 s each on 16 vCPUs (AMD EPYC).", "Together these used 6.8 vCPU-minutes."]}}